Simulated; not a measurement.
{"formula": "Cu2HgSnSe3S", "space_group": "Cm", "property": "point defect", "of": {"defect": "Al on Sn's site"}, "method": {"name": "HSE06 supercell at one k-point, with the atoms held where r²SCAN left them after a search in PBEsol, and corrected for its size", "program": "VASP 6.6.1, with our DFT code for the band gap and the permittivities, and pydefect 0.10.1 for the correction", "known_error": "Only two deep acceptors' levels were checked, which were 0.06 and 0.13 eV deeper than measured; those tests had no host whose gap r²SCAN closes."}, "notes": ["Charges from +1 to −1 were calculated, in a supercell of 48 atoms whose images lie 10.8 Å apart. There, at one mean-value k-point, away from Γ, VASP relaxed ten defect structures with PBEsol, and then, with r²SCAN, the best at each charge that the defect held. A relaxation stops, often at its first step in the second functional, once it is predicted to gain under 4 meV more in the first or 8 meV in the second, and that gain is counted. One that runs out of steps may have up to 50 meV left. The size correction (after Kumagai and Oba) uses a static permittivity of 16.1 to 18.6 by axis, from our DFT code's perturbation theory with r²SCAN. That functional gives this crystal next to no gap, so the permittivity is a rough one, from a coarse k-mesh that avoids the points of high symmetry.", "A shallow level's depth isn't the hybrid's own, since the model takes its mass and permittivity from the study in r²SCAN.", "The remaining notes are on the crystal's structure and ground state.", "r²SCAN puts Cu's and Ag's filled d levels too high, so such a compound's gap is typically 0.6 to 1.1 eV too narrow, and can close."], "caution": "Some of these results are doubtful; see the notes after them.", "values": {"host_band_gap_eV": 0.41, "stable_charges": [0, -1], "transition_levels": [{"charges": "0/-1", "above_valence_band_eV": 0.07, "below_conduction_band_eV": 0.34, "kind": "shallow acceptor"}]}, "structure": {"cell": {"a": 8.185, "b": 8.199, "c": 6.979, "beta": 125.59}, "sites": [["Cu", "4b", 0, 0.2354, 0], ["Hg", "2a", 0.4898, 0, 0.4815], ["Sn", "2a", 0.9987, 0, 0.4839], ["Se", "2a", 0.611, 0, 0.1987], ["Se", "4b", 0.1371, 0.2431, 0.7715], ["S", "2a", 0.0982, 0, 0.2107]], "relaxed_in": "r²SCAN", "starting_structure": "a calculated one from the Open Quantum Materials Database"}, "ground_state": {"method": "r²SCAN", "program": "our DFT code", "energy_above_hull_meV_per_atom": 11, "magnetic_order": "none"}, "notes_on_the_results": {"notes": ["VASP then ran HSE06 on two of the defect's structures and on the perfect cell, with the atoms held. Those are the states that were stable in r²SCAN or might become so, and the hybrid hasn't tested any other charge. The valence-band top is the perfect cell's highest level, moved by r²SCAN's step from its k-point to the true top, and the gap of 0.4 eV is HSE06's by our DFT code. Spin–orbit coupling is left out, and may narrow that gap by up to a few tenths of an eV.", "As the Fermi level rises through the gap, the defect's charge goes from 0 to −1. (0/−1) is shallow: no deeper state of its hole was found, and a hydrogen-like model with a calculated band mass of 1.6 free-electron masses binds it by roughly 0.071 eV. No positive state was found to be stable in the gap.", "Counting from the valence-band top, the study from r²SCAN's energies, in the same gap, has (0/−1) shallow, about 0.071 eV from the valence-band top by a hydrogen-like model.", "At a charge of −1, it has 1 S at 2.29 Å and 3 Se at 2.41 Å, where Sn had 1 S at 2.47 Å and 3 Se at 2.58 Å.", "In HSE06 some of the charge is in a band at a charge of 0, so that state is left out.", "These further numbers aren't settled. A state at a charge of 0 isn't counted, since some of the charge is in a band. If it is counted, then by HSE06's own states, at 0 and −1, (0/−1) lies 0.12 eV above the valence-band top. The energy of so spread a hole depends on the cell. At its one k-point, the perfect crystal's highest filled level lies 0.13 eV below the valence-band top, and the hole gains up to 0.11 eV by exchange with itself.", "With so narrow a gap in r²SCAN the bands are far from parabolic, so the band mass is rough, and so is a shallow level's depth. Only the nearest neighbours are listed, so longer bonds may be left out.", "In r²SCAN the crystal's bands meet or nearly do, so its step to the valence-band top is rough."]}, "run_times": {"this_property": ["Our DFT code, r²SCAN single point (8 atoms, 60 k-points): 9 s on 4 vCPUs (Intel Xeon 6975P-C).", "Our DFT code, HSE06 single point with band energies, 2 runs (8 atoms, 75 k-points): 86 s (bands at 5 k-points) and 2.2 min (bands at 3 k-points) on 16 vCPUs (AMD EPYC).", "Our DFT code, HSE06 single point (8 atoms, 75 k-points): 80 s on 16 vCPUs (AMD EPYC).", "Our DFT code, r²SCAN single point with band energies (8 atoms, 100 k-points, bands at 4 k-points): 17 s on 4 vCPUs (Intel Xeon 6975P-C).", "Our DFT code, r²SCAN DFPT permittivity and Born charges with their ground state (8 atoms, 45 k-points): 6.6 min on 4 vCPUs (AMD EPYC 9R45).", "Our DFT code, r²SCAN DFPT Γ-point phonons with their ground state (8 atoms, 45 k-points): 35 min on 4 vCPUs (AMD EPYC 9R45).", "pydefect, finite-size charge corrections, 10 runs: 2 to 3 s each on 4 vCPUs, summing to 28 s.", "Its runs, timed or not, include those on the perfect crystal, and the semilocal search for the defect's structures."]}}